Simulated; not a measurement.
{"material": "amorphous SiO₂/largely crystalline HfO₂ with an oxide layer of 50% Be and 50% Tm", "family": "dipole layers between amorphous silica and largely crystalline hafnia", "design": {"dopant": "Be", "codopant": "Tm", "share": 50}, "added_cations_1e14_per_cm2": {"Be": 3.63, "Tm": 3.63}, "method": "Learned potentials made this structure. NEP89 quenched the two films, and PET-MAD relaxed them, and then, with every mass set to 25 u, melted the middle of the stack at 5000 K, held it at 3200 K for 4.5 ps, cooled it to 1400 K in 9 ps and then to 100 K, and relaxed it. r²SCAN in our DFT code at 500 eV (PAW, Γ point, dipole correction) then relaxed it for up to 12 steps, towards 0.12 eV/Å. Atoms tagged 0 stayed where the potentials put them, and those tagged 2 moved as one body. The undoped stacks' and crystalline oxides' values were calculated beforehand in our DFT code, with the same PAW files. A threshold shift is the vacuum step of a blank, which is the same stack with a layer of HfO₂, less this stack's. The learned potential is poor for open 4f shells, so it melted Lu in place of Tm, and only the DFT relaxation tells the two apart. There Tm is trivalent, with its 4f electrons held in the core, so their levels are left out of the gap.", "check_against_measurements": "This method missed its check: for six elements, differences between mean shifts were 0.32 V off, where 0.25 was allowed and predicting no change gives 0.44. That supports a large change's direction, and not its size. The other quantities are unchecked. No measured shift was compared for Be. No measured shift was compared for Tm.", "limits": "There is no silicon channel, gate metal or fixed charge, and the layer was put at the interface by hand. The potentials have no explicit long-range electrostatics. PET-MAD's energies favour large dipoles more than r²SCAN's do, so it probably exaggerates differences between layers. The slab's free faces can set its gap. The melt's height is fixed by an assumed volume for each oxide, which the added thickness mostly repeats.", "note": "This is one small glass. Its step scatters from glass to glass by 0.6 to 1.2 V, depending on the layer, so only the mean of many is a prediction. A state's shares are as our DFT code divides it among the atoms, and another division would give other shares.", "caution": "Some of these results are doubtful; see the notes after them.", "zero_of_the_shifts": "The blank only adds HfO₂ to HfO₂, which should shift nothing, yet its vacuum step lies 0.26 ± 0.05 V from that of the stack with no layer, for an unknown cause. So the zero of these shifts is unsure by about that much, and those from the blank were mostly more negative than the measured ones. This layer's mean shift is negative from the blank and positive from the stack with no layer, so the calculation doesn't show which way it moves a threshold.", "threshold_shift_of_all_cells_V": {"mean": -0.06, "standard_error": 0.083, "cells": 127, "mean_from_the_stack_with_no_layer": 0.203}, "r2SCAN": {"vacuum_step_hafnia_less_silica_eV": -0.105, "slab_gap_eV": 4.044, "highest_filled_state_shares": {"Si": 0.0, "O": 0.95, "Hf": 0.04, "Be": 0.0, "Tm": 0.0}, "lowest_empty_state_shares": {"Si": 0.31, "O": 0.66, "Hf": 0.0, "Be": 0.0, "Tm": 0.02}, "threshold_shift_V": -1.135, "largest_force_left_eV_per_angstrom": 0.046, "dopants": {"Be": {"effective_coordination_number": 3.1, "oxygen_bond_angstrom": 1.567, "share_of_its_oxygens_on_Si": 0.6, "share_of_its_oxygens_on_Hf": 0.5}, "Tm": {"effective_coordination_number": 4.98, "oxygen_bond_angstrom": 2.168, "share_of_its_oxygens_on_Si": 0.55, "share_of_its_oxygens_on_Hf": 0.45}}, "Si_O_Si_bridges": 40, "oxygens_on_one_Si": 16, "O_O_bonds": 0}, "structure_from_the_learned_potentials": {"cell_angstrom": [10.5, 10.5, 28.0], "elements": "Si Si O O O O Si Si O Si Si Si O O Si O O O O O Si Si Si O Si Si O O Si Si O Si O O O O O Si Si O O O O O O O O O O O Si O Si O O O Si O O O Si O O O O O O O O Si Si O O O O O Hf Hf Hf O O O Hf O O O O O Hf O Hf O Hf O O O O Hf O O Hf O Hf Hf Hf O O Hf Hf O Hf O O O O O Hf O O O O O Hf Hf Hf O Hf O Hf O O O O O O Hf O O O O O Hf O Hf O O Be O O O O Be O Tm O O Be Tm Tm Be Tm O", "tags": "111011101000100000101010100111110001000011100110010010100101111001100101112111111212122221212121122212221112112222121112212121122211112222221121111111111111111111", "positions_angstrom": [[2.188, 1.115, 12.353], [8.128, 1.074, 9.191], [2.396, 5.827, 9.575], [2.651, 1.291, 7.181], [1.459, 0.064, 13.32], [7.068, 10.089, 11.824], [1.564, 8.908, 13.867], [8.625, 1.405, 6.071], [5.8, 7.927, 12.772], [2.862, 2.906, 7.111], [1.826, 6.92, 8.464], [10.411, 3.842, 6.022], [2.835, 4.354, 13.697], [6.499, 3.457, 7.345], [7.624, 4.631, 7.389], [4.256, 3.054, 6.19], [7.015, 5.874, 6.565], [8.949, 10.359, 5.649], [4.663, 9.508, 11.065], [7.37, 8.236, 5.523], [8.567, 0.164, 11.92], [3.783, 0.12, 7.218], [3.598, 4.77, 9.63], [3.461, 9.398, 6.187], [5.654, 9.494, 12.352], [7.291, 8.768, 8.729], [8.755, 1.414, 7.715], [9.58, 9.456, 12.316], [9.49, 4.313, 15.186], [6.84, 5.934, 9.927], [8.562, 1.398, 12.965], [7.52, 2.436, 13.756], [2.096, 7.242, 5.318], [6.136, 8.044, 7.839], [7.091, 1.838, 5.585], [3.622, 4.088, 11.151], [9.135, 4.276, 6.934], [0.604, 6.722, 5.805], [6.324, 7.329, 6.376], [3.176, 3.6, 8.57], [6.278, 6.035, 14.294], [9.172, 0.443, 10.364], [4.62, 1.553, 10.144], [7.843, 4.937, 8.952], [9.776, 2.42, 5.44], [7.298, 7.535, 9.865], [1.259, 8.15, 9.299], [1.421, 3.504, 6.605], [3.222, 7.095, 7.641], [8.306, 3.767, 14.226], [3.409, 7.758, 6.163], [8.639, 8.682, 7.77], [6.907, 6.672, 12.966], [4.869, 7.239, 5.654], [1.702, 8.167, 12.442], [10.0, 7.893, 5.54], [8.78, 8.806, 6.122], [2.402, 0.282, 10.905], [7.026, 10.352, 8.977], [6.841, 5.661, 11.547], [2.834, 3.376, 12.417], [2.719, 8.854, 14.967], [3.552, 1.926, 12.79], [5.224, 0.85, 6.994], [3.758, 9.966, 8.679], [5.064, 10.365, 13.559], [5.241, 5.239, 9.573], [0.204, 5.249, 5.185], [0.657, 6.54, 7.423], [3.957, 0.128, 10.15], [5.748, 2.313, 6.473], [7.471, 2.319, 9.888], [0.359, 3.928, 14.49], [6.43, 2.427, 19.184], [8.07, 2.362, 22.81], [9.016, 9.427, 18.972], [7.736, 5.906, 17.15], [5.204, 4.163, 18.719], [4.882, 7.496, 18.691], [1.45, 6.14, 15.247], [3.797, 9.331, 18.932], [2.82, 5.866, 22.804], [10.077, 7.68, 18.701], [0.012, 2.364, 22.753], [1.076, 0.711, 17.109], [8.072, 5.86, 22.805], [2.814, 9.365, 22.807], [10.466, 7.617, 20.796], [9.217, 7.614, 22.382], [3.833, 5.661, 18.692], [6.63, 9.361, 21.282], [1.496, 4.027, 17.199], [9.218, 0.611, 22.385], [1.1, 5.866, 19.074], [7.743, 4.108, 20.993], [0.766, 7.572, 17.054], [9.099, 5.715, 18.607], [3.964, 0.613, 22.383], [5.216, 0.612, 20.798], [7.745, 0.609, 20.997], [2.446, 2.205, 17.215], [5.217, 7.611, 20.796], [3.964, 7.614, 22.38], [3.966, 4.114, 22.384], [10.211, 0.596, 18.657], [6.038, 9.348, 15.804], [1.444, 2.569, 12.007], [1.38, 5.866, 21.277], [7.486, 9.468, 17.379], [6.392, 5.863, 19.185], [6.63, 5.86, 21.281], [7.744, 7.613, 20.995], [5.216, 4.112, 20.8], [10.468, 0.613, 20.797], [8.723, 0.569, 17.107], [0.013, 5.866, 22.75], [2.302, 5.969, 17.166], [3.894, 2.454, 18.603], [3.715, 0.434, 16.896], [2.494, 7.617, 20.988], [2.495, 0.616, 20.991], [6.309, 9.313, 19.03], [6.629, 2.359, 21.283], [7.657, 2.334, 17.45], [1.378, 9.366, 21.277], [9.116, 2.418, 18.869], [4.83, 0.536, 18.752], [0.008, 9.366, 22.752], [1.381, 2.365, 21.279], [2.819, 2.365, 22.808], [6.916, 1.798, 15.149], [1.018, 9.334, 19.098], [1.154, 2.34, 19.133], [9.203, 3.679, 16.708], [5.255, 9.361, 22.75], [9.217, 4.11, 22.38], [5.261, 2.361, 22.756], [5.263, 5.865, 22.756], [8.066, 9.362, 22.815], [2.495, 4.115, 20.993], [3.875, 5.329, 15.919], [10.448, 4.053, 18.637], [10.467, 4.111, 20.794], [5.191, 0.655, 15.398], [8.571, 7.798, 17.173], [3.546, 7.611, 17.111], [0.176, 7.032, 15.555], [0.082, 8.337, 14.473], [6.188, 0.838, 17.3], [8.382, 7.252, 13.094], [6.572, 4.128, 17.185], [9.429, 8.275, 13.378], [3.739, 2.614, 15.636], [0.818, 9.215, 10.941], [9.29, 5.907, 15.596], [6.31, 2.786, 12.788], [1.492, 4.89, 14.416], [5.846, 3.046, 10.858], [4.843, 7.334, 15.29], [3.722, 4.061, 15.11], [2.27, 9.328, 17.254], [6.083, 7.125, 17.062]]}, "structure_after_r2SCAN": {"cell_angstrom": [10.5, 10.5, 28.0], "elements": "Si Si O O O O Si Si O Si Si Si O O Si O O O O O Si Si Si O Si Si O O Si Si O Si O O O O O Si Si O O O O O O O O O O O Si O Si O O O Si O O O Si O O O O O O O O Si Si O O O O O Hf Hf Hf O O O Hf O O O O O Hf O Hf O Hf O O O O Hf O O Hf O Hf Hf Hf O O Hf Hf O Hf O O O O O Hf O O O O O Hf Hf Hf O Hf O Hf O O O O O O Hf O O O O O Hf O Hf O O Be O O O O Be O Tm O O Be Tm Tm Be Tm O", "tags": "111011101000100000101010100111110001000011100110010010100101111001100101112111111212122221212121122212221112112222121112212121122211112222221121111111111111111111", "positions_angstrom": [[2.434, 1.04, 12.337], [8.194, 1.018, 9.191], [2.399, 5.823, 9.565], [2.651, 1.291, 7.181], [1.725, -0.022, 13.296], [7.274, 9.921, 11.774], [1.842, 8.775, 13.686], [8.625, 1.405, 6.071], [5.979, 7.801, 12.716], [2.862, 2.906, 7.111], [1.826, 6.92, 8.464], [10.411, 3.842, 6.022], [3.184, 4.256, 13.599], [6.499, 3.457, 7.345], [7.624, 4.631, 7.389], [4.256, 3.054, 6.19], [7.015, 5.874, 6.565], [8.949, 10.359, 5.649], [4.899, 9.4, 10.922], [7.37, 8.236, 5.523], [8.739, 0.051, 11.844], [3.783, 0.12, 7.218], [3.638, 4.797, 9.587], [3.461, 9.398, 6.187], [5.833, 9.364, 12.254], [7.291, 8.768, 8.729], [8.755, 1.414, 7.715], [9.797, 9.412, 12.282], [9.831, 4.182, 14.944], [6.85, 5.946, 9.889], [8.762, 1.347, 12.78], [7.774, 2.401, 13.593], [2.096, 7.242, 5.318], [6.136, 8.044, 7.839], [7.091, 1.838, 5.585], [3.744, 4.055, 11.06], [9.135, 4.276, 6.934], [0.604, 6.722, 5.805], [6.324, 7.329, 6.376], [3.176, 3.6, 8.57], [6.632, 5.936, 14.238], [9.285, 0.298, 10.259], [4.835, 1.502, 10.062], [7.843, 4.937, 8.952], [9.776, 2.42, 5.44], [7.323, 7.533, 9.848], [1.273, 8.198, 9.2], [1.421, 3.504, 6.605], [3.222, 7.095, 7.641], [8.621, 3.712, 13.972], [3.409, 7.758, 6.163], [8.639, 8.682, 7.77], [7.148, 6.576, 12.875], [4.869, 7.239, 5.654], [1.929, 8.161, 12.201], [10.0, 7.893, 5.54], [8.78, 8.806, 6.122], [2.642, 0.246, 10.888], [7.026, 10.352, 8.977], [6.929, 5.581, 11.477], [3.044, 3.289, 12.334], [3.034, 8.658, 14.734], [3.814, 1.865, 12.676], [5.224, 0.85, 6.994], [3.758, 9.966, 8.679], [5.203, 10.278, 13.394], [5.256, 5.33, 9.496], [0.204, 5.249, 5.185], [0.657, 6.54, 7.423], [4.154, 0.086, 10.12], [5.748, 2.313, 6.473], [7.653, 2.284, 9.934], [0.692, 3.81, 14.226], [6.794, 2.282, 18.907], [8.44, 2.183, 22.529], [9.331, 9.257, 18.71], [8.014, 5.778, 16.898], [5.548, 3.996, 18.434], [5.212, 7.346, 18.458], [1.828, 6.015, 15.055], [4.12, 9.168, 18.696], [3.19, 5.687, 22.523], [10.385, 7.514, 18.444], [0.382, 2.186, 22.472], [1.392, 0.543, 16.842], [8.442, 5.681, 22.524], [3.184, 9.186, 22.526], [10.836, 7.438, 20.515], [9.587, 7.434, 22.102], [4.186, 5.51, 18.5], [7.0, 9.182, 21.002], [1.834, 3.851, 16.914], [9.588, 0.432, 22.104], [1.454, 5.672, 18.807], [8.113, 3.929, 20.712], [1.092, 7.413, 16.831], [9.452, 5.537, 18.294], [4.334, 0.434, 22.102], [5.586, 0.433, 20.517], [8.115, 0.43, 20.716], [2.76, 2.028, 17.006], [5.587, 7.432, 20.515], [4.334, 7.435, 22.099], [4.336, 3.935, 22.103], [10.528, 0.412, 18.387], [6.339, 9.236, 15.526], [1.656, 2.468, 11.976], [1.75, 5.687, 20.996], [7.787, 9.294, 17.102], [6.767, 5.691, 18.883], [7.0, 5.681, 21.001], [8.114, 7.434, 20.714], [5.586, 3.933, 20.519], [10.838, 0.434, 20.516], [9.04, 0.386, 16.838], [0.383, 5.686, 22.469], [2.65, 5.792, 16.988], [4.249, 2.292, 18.348], [4.026, 0.268, 16.666], [2.864, 7.438, 20.708], [2.865, 0.437, 20.71], [6.638, 9.156, 18.768], [6.999, 2.18, 21.002], [8.006, 2.169, 17.183], [1.748, 9.187, 20.996], [9.477, 2.24, 18.6], [5.162, 0.358, 18.512], [0.378, 9.187, 22.471], [1.751, 2.186, 20.998], [3.189, 2.186, 22.528], [7.243, 1.716, 14.976], [1.341, 9.163, 18.834], [1.524, 2.162, 18.844], [9.57, 3.474, 16.422], [5.625, 9.182, 22.469], [9.587, 3.931, 22.099], [5.631, 2.182, 22.476], [5.633, 5.686, 22.475], [8.436, 9.183, 22.534], [2.865, 3.936, 20.712], [4.262, 5.129, 15.81], [10.778, 3.878, 18.356], [10.837, 3.932, 20.513], [5.479, 0.599, 15.212], [8.9, 7.642, 16.904], [3.862, 7.446, 16.897], [0.521, 6.854, 15.362], [0.386, 8.164, 14.286], [6.513, 0.681, 17.061], [8.616, 7.177, 12.88], [6.925, 3.968, 16.903], [9.693, 8.152, 13.244], [4.127, 2.441, 15.425], [0.949, 9.312, 10.824], [9.663, 5.764, 15.363], [6.498, 2.758, 12.715], [1.838, 4.754, 14.281], [5.992, 3.068, 10.804], [5.115, 7.266, 15.095], [4.119, 3.904, 14.959], [2.581, 9.156, 17.021], [6.414, 7.063, 16.839]]}, "notes_on_the_results": {"known_limit": "Where our DFT code holds a lanthanide's 4f shell in the core, it uses pslibrary's PAW files with an added f projector. That projector was set by agreement with VASP, so a repeat in VASP isn't wholly independent. "}, "run_times": ["melt and quench of 2 cells with the learned potential PET-MAD, 64 runs (162 atoms): 2,083 to 5,245 s each on 4 vCPUs (AMD EPYC, Intel Xeon).", "r²SCAN relaxation in our DFT code, 128 runs (162 atoms): 116 to 1,040 s each on 16 vCPUs (AMD EPYC, Intel Xeon).", "HSE06 single point in our DFT code, 4 runs (162 atoms): 441 to 1,067 s each on 16 vCPUs (AMD EPYC, Intel Xeon)."]}